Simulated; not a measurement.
{"formula": "Pt5SnP", "space_group": "P4/mmm", "property": "Raman spectrum", "method": {"name": "harmonic modes at Γ, from force constants by perturbation theory in r²SCAN", "program": "The DFT code, with our own scripts for the modes and their symmetries", "known_error": "In our tests on 8 metals, half of 23 measured Raman lines were met within 2.1%, but three were 13 to 15% off."}, "notes": ["The lines' areas aren't calculated.", "The k-points can move a metal's low modes far: in our tests a denser mesh raised one by half in one metal, and made a large imaginary one real in another.", "Wavevectors q are in the reciprocal axes of the conventional cell.", "The values leave out spin–orbit coupling."], "caution": "Some of these results are doubtful; see the notes after them.", "structure": {"cell": {"a": 3.956, "c": 7.11}, "sites": [["Pt", "1a", 0, 0, 0], ["Pt", "4i", 0, 0.5, 0.2997], ["Sn", "1c", 0.5, 0.5, 0], ["P", "1b", 0, 0, 0.5]], "relaxed_in": "r²SCAN", "starting_structure": "a calculated one from the Materials Project"}, "values": {"lines_allowed_by_symmetry": 4, "strongest_line_cm-1": null, "strongest_line_percent_of_area": null, "strongest_line_efficiency_1e-9_per_cm_per_sr": null, "total_efficiency_1e-9_per_cm_per_sr": null, "lines": [{"frequency_cm-1": 50, "symmetry": "Eg", "kinetic_energy_and_motion": "Pt 100%"}, {"frequency_cm-1": 110, "symmetry": "B1g", "kinetic_energy_and_motion": "Pt 100%"}, {"frequency_cm-1": 132, "symmetry": "A1g", "kinetic_energy_and_motion": "Pt 100%"}, {"frequency_cm-1": 159, "symmetry": "Eg", "kinetic_energy_and_motion": "Pt 100%"}], "optical_modes_by_where_symmetry_allows_them": {"Raman": "A1g + B1g + 2Eg", "infrared": "3A2u + 4Eu", "neither Raman nor infrared": "B2u"}}, "ground_state": {"method": "r²SCAN", "program": "dft", "energy_above_hull_meV_per_atom": 19, "magnetic_order": "none"}, "notes_on_the_results": {"notes": ["In r²SCAN the crystal has no gap, so any laser would be in resonance.", "Its harmonic spectrum, by frozen waves, leaves it unsettled whether any mode is imaginary. The lowest came out at 14i cm⁻¹ at q = (3/8, 3/8, 1/2)."]}, "run_times": {"this_property": ["r²SCAN DFPT Γ-point phonons with their ground state (7 atoms, 810 k-points): 10 min on 16 vCPUs (Intel Xeon)."]}}